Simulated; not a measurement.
{"formula": "Y2Ag2Se3S", "space_group": "Cm", "property": "electronic permittivity and Born charges", "method": {"name": "HSE06 perturbation theory, with the ions held, on the structure from r²SCAN", "program": "dft", "known_error": "In our tests of HSE06 on 19 crystals without moments, the electronic permittivity was typically 2% from the measured one, and at worst 35% too low."}, "notes": ["The indices and the reflectance, at normal incidence, hold well below the gap and above the vibrations, and the polarisability is by Clausius and Mossotti's relation. A single permittivity is a mean over directions, and the single index and the reflectance follow from the mean electronic permittivity. The principal indices are listed lowest first, and the birefringence is their spread.", "Tensors have x along a and y in the plane of a and b, and a Born tensor is that of the atom at its site's listed position, with a row for each direction of the field. An element's sites are numbered in the structure's order.", "The structure's stability wasn't tested in HSE06.", "The remaining notes are on the crystal's structure and ground state.", "r²SCAN puts Cu's and Ag's filled d levels too high, so such a compound's gap is typically 0.6 to 1.1 eV too narrow, and can close."], "caution": "Some of these results are doubtful; see the notes after them.", "values": {"electronic_permittivity": 7.13, "refractive_index": 2.67, "principal_refractive_indices": [2.593, 2.696, 2.721], "birefringence": 0.128, "reflectance_below_the_gap": 0.207, "electronic_polarisability_Å3_per_formula_unit": 30.7, "electronic_permittivity_tensor": [[7.27, 0, -0.01], [0, 7.4, 0], [-0.01, 0, 6.72]], "born_charges_e": [{"site": "Ag", "mean": 1.02, "tensor": [[1.12, -0.08, 0.02], [0.08, 1.13, 0], [0.02, -0.01, 0.82]]}, {"site": "Y1", "mean": 4.23, "tensor": [[3.94, 0, -0.02], [0, 4.42, 0], [-0.05, 0, 4.32]]}, {"site": "Y2", "mean": 4.19, "tensor": [[4.27, 0, -0.04], [0, 3.98, 0], [-0.07, 0, 4.31]]}, {"site": "Se1", "mean": -2.55, "tensor": [[-3.35, 0, 0.15], [0, -1.86, 0], [0.07, 0, -2.44]]}, {"site": "Se2", "mean": -2.58, "tensor": [[-1.75, 0, 0.01], [-0.03, -3.4, 0.14], [0.01, 0.07, -2.58]]}, {"site": "S", "mean": -2.76, "tensor": [[-3.61, 0, -0.15], [0, -2.0, 0], [-0.01, 0, -2.67]]}]}, "structure": {"cell": {"a": 9.388, "b": 9.634, "c": 4.229, "beta": 90.67}, "sites": [["Ag", "4b", 0, 0.249, 0], ["Y", "2a", 0.2373, 0, 0.7561], ["Y", "2a", 0.7524, 0, 0.2], ["Se", "2a", 0.4467, 0, 0.2575], ["Se", "4b", 0.248, 0.2977, 0.7051], ["S", "2a", 0.0462, 0, 0.2429]], "relaxed_in": "r²SCAN", "starting_structure": "a calculated one from the Open Quantum Materials Database"}, "ground_state": {"method": "r²SCAN", "program": "dft", "energy_above_hull_meV_per_atom": 11, "magnetic_order": "none"}, "notes_on_the_results": {"notes": ["Those differ slightly, which adds to the error of any difference between the runs, and can by itself fail a check.", "The field's k-mesh was a little too coarse. So HSE06's response is corrected by two thirds of the change that r²SCAN shows from that mesh to a converged one, since HSE06's electronic permittivity changed by about that share in our tests. Uncorrected, the mean electronic permittivity is 6.96.", "Where the gap without exact exchange is narrow or closed, as it is here, HSE06's electronic permittivity can be far off."]}, "run_times": {"this_property": ["HSE06 single point (8 atoms, 48 k-points): 14 s on 16 vCPUs (AMD EPYC).", "HSE06 DFPT permittivity and Born charges with their ground state (8 atoms, 48 k-points): 9.2 min on 16 vCPUs (AMD EPYC).", "r²SCAN DFPT permittivity and Born charges with their ground state (8 atoms, 48 k-points): 1.8 min on 16 vCPUs (Intel Xeon).", "r²SCAN DFPT permittivity and Born charges with their ground state (8 atoms, 135 k-points, further k-points of its own for the field's response): 36 s on 16 vCPUs (AMD EPYC).", "Together these used 3.2 vCPU-hours."]}}